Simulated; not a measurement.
{"material": "amorphous SiO₂/largely crystalline HfO₂ with an oxide layer of 75% Pm and 25% Sn", "family": "dipole layers between amorphous silica and largely crystalline hafnia", "design": {"dopant": "Sn", "codopant": "Pm", "share": 75}, "added_cations_1e14_per_cm2": {"Pm": 5.44, "Sn": 1.81}, "method": "Learned potentials made this structure. NEP89 quenched the two films, and PET-MAD relaxed them, and then, with every mass set to 25 u, melted the middle of the stack at 5000 K, held it at 3200 K for 4.5 ps, cooled it to 1400 K in 9 ps and then to 100 K, and relaxed it. r²SCAN in our DFT code at 500 eV (PAW, Γ point, dipole correction) then relaxed it for up to 12 steps, towards 0.12 eV/Å. Atoms tagged 0 stayed where the potentials put them, and those tagged 2 moved as one body. The undoped stacks' and crystalline oxides' values were calculated beforehand in our DFT code, with the same PAW files. A threshold shift is the vacuum step of a blank, which is the same stack with a layer of HfO₂, less this stack's. The learned potential is poor for open 4f shells, so it melted La in place of Pm, and only the DFT relaxation tells the two apart. There Pm is trivalent, with its 4f electrons held in the core, so their levels are left out of the gap.", "check_against_measurements": "This method missed its check: for six elements, differences between mean shifts were 0.32 V off, where 0.25 was allowed and predicting no change gives 0.44. That supports a large change's direction, and not its size. The other quantities are unchecked. No measured shift was compared for Pm. No measured shift was compared for Sn.", "limits": "There is no silicon channel, gate metal or fixed charge, and the layer was put at the interface by hand. The potentials have no explicit long-range electrostatics. PET-MAD's energies favour large dipoles more than r²SCAN's do, so it probably exaggerates differences between layers. The slab's free faces can set its gap. The melt's height is fixed by an assumed volume for each oxide, which the added thickness mostly repeats.", "note": "This is one small glass. Its step scatters from glass to glass by 0.6 to 1.2 V, depending on the layer, so only the mean of many is a prediction. A state's shares are as our DFT code divides it among the atoms, and another division would give other shares.", "caution": "Some of these results are doubtful; see the notes after them.", "zero_of_the_shifts": "The blank only adds HfO₂ to HfO₂, which should shift nothing, yet its vacuum step lies 0.26 ± 0.05 V from that of the stack with no layer, for an unknown cause. So the zero of these shifts is unsure by about that much, and those from the blank were mostly more negative than the measured ones.", "threshold_shift_of_all_cells_V": {"mean": -0.425, "standard_error": 0.08, "cells": 123, "mean_from_the_stack_with_no_layer": -0.168}, "r2SCAN": {"vacuum_step_hafnia_less_silica_eV": -0.732, "slab_gap_eV": 3.636, "highest_filled_state_shares": {"O": 0.96, "Si": 0.0, "Hf": 0.01, "Pm": 0.02, "Sn": 0.0}, "lowest_empty_state_shares": {"O": 0.53, "Si": 0.01, "Hf": 0.2, "Pm": 0.1, "Sn": 0.17}, "threshold_shift_V": -0.944, "largest_force_left_eV_per_angstrom": 0.393, "dopants": {"Pm": {"effective_coordination_number": 5.02, "oxygen_bond_angstrom": 2.334, "share_of_its_oxygens_on_Si": 0.35, "share_of_its_oxygens_on_Hf": 0.57}, "Sn": {"effective_coordination_number": 5.38, "oxygen_bond_angstrom": 2.043, "share_of_its_oxygens_on_Si": 0.09, "share_of_its_oxygens_on_Hf": 0.82}}, "Si_O_Si_bridges": 44, "oxygens_on_one_Si": 8, "O_O_bonds": 0}, "structure_from_the_learned_potentials": {"cell_angstrom": [10.5, 10.5, 30.0], "elements": "O O O O Si O O Si Si Si O O Si O O O O Si Si O O O O O Si Si O Si O O O O O Si Si Si O Si Si Si Si O O O O O O Si O O O O O O O O O O Si Si Si O O Si O O Si O O O Si O O O Hf O O Hf O O O Hf O O Hf O Hf Hf O O O O Hf Hf Hf O O O Hf Hf O O O O O O O Hf Hf Hf Hf O O Hf Hf O O O O Hf O O Hf Hf O Hf O Hf O O O Hf O O O O O O Hf O O O O O O O Pm Pm Pm O Pm O O O Sn O O O O Pm O Pm O O Sn", "tags": "010010111110011101101110100110101000000001110010011010100001000001101110212112121222212221121112211222222211111112221111121121121212121222221211111111111111111111111", "positions_angstrom": [[6.782, 2.084, 7.735], [10.338, 7.857, 10.508], [2.41, 1.189, 8.532], [6.141, 0.869, 5.495], [1.091, 7.116, 11.348], [6.708, 7.78, 6.764], [5.195, 7.761, 12.083], [10.448, 2.016, 11.153], [10.15, 4.95, 10.004], [6.552, 8.659, 12.218], [2.664, 3.316, 12.73], [4.824, 8.987, 5.616], [7.979, 6.825, 7.182], [5.073, 2.38, 12.168], [4.828, 6.158, 10.002], [0.785, 5.542, 11.032], [10.348, 5.186, 8.417], [2.421, 0.471, 9.979], [8.777, 7.396, 10.124], [9.706, 1.882, 8.138], [9.358, 0.904, 10.555], [3.786, 0.432, 10.826], [8.786, 5.774, 10.44], [5.014, 4.557, 7.932], [5.208, 0.985, 11.307], [10.426, 5.354, 6.802], [1.465, 5.712, 6.35], [2.514, 2.622, 14.239], [2.08, 9.423, 9.606], [2.702, 5.34, 8.628], [10.156, 3.39, 10.346], [10.083, 3.88, 6.245], [2.419, 1.024, 14.135], [9.359, 0.531, 8.972], [7.016, 2.098, 6.122], [4.957, 0.007, 6.223], [5.346, 5.989, 5.674], [6.513, 0.741, 8.592], [1.21, 9.049, 8.256], [5.143, 7.518, 6.283], [9.977, 2.309, 6.591], [7.655, 8.199, 11.033], [9.857, 9.615, 14.003], [0.912, 7.653, 12.837], [9.336, 6.486, 6.306], [7.905, 10.429, 8.611], [1.368, 1.312, 10.857], [2.366, 6.455, 7.5], [0.948, 1.643, 6.256], [7.17, 8.724, 13.673], [6.106, 1.323, 10.02], [7.331, 5.355, 7.371], [1.105, 8.357, 15.294], [8.602, 1.874, 5.782], [3.874, 3.702, 10.306], [1.222, 7.476, 8.046], [6.362, 3.542, 5.722], [3.753, 7.246, 7.146], [2.174, 0.802, 6.936], [4.248, 6.612, 11.455], [5.979, 4.816, 6.652], [10.334, 9.829, 8.531], [5.356, 10.391, 7.821], [4.13, 4.898, 9.248], [1.809, 9.721, 6.908], [2.732, 7.166, 11.202], [4.018, 3.661, 11.944], [3.577, 0.885, 6.116], [10.065, 2.199, 12.673], [4.375, 5.227, 12.357], [10.477, 8.099, 14.095], [8.545, 7.534, 8.501], [7.716, 5.495, 22.678], [8.359, 3.873, 18.979], [2.464, 6.614, 22.975], [2.341, 9.207, 20.334], [9.323, 4.513, 16.513], [9.466, 1.363, 22.976], [2.266, 6.182, 17.053], [7.714, 8.022, 22.486], [4.477, 1.39, 18.831], [4.214, 4.031, 24.075], [4.206, 2.774, 22.492], [5.964, 7.987, 24.438], [2.464, 1.366, 22.976], [0.797, 1.122, 19.019], [5.966, 6.613, 22.97], [4.214, 9.28, 24.073], [2.467, 5.18, 24.505], [6.044, 6.381, 16.622], [5.895, 4.135, 20.111], [0.711, 8.021, 22.489], [7.857, 7.904, 20.305], [2.739, 0.159, 18.868], [4.232, 2.854, 20.311], [5.968, 5.179, 24.498], [0.712, 2.772, 22.494], [4.625, 9.451, 19.215], [6.038, 10.421, 18.129], [5.965, 1.364, 22.975], [9.465, 2.736, 24.446], [2.462, 7.988, 24.444], [5.964, 10.428, 24.501], [2.466, 10.43, 24.502], [4.214, 0.249, 22.683], [7.714, 2.771, 22.491], [2.514, 4.005, 20.681], [9.523, 5.382, 18.287], [7.536, 2.714, 20.366], [0.895, 2.664, 20.333], [4.088, 7.938, 20.381], [2.472, 6.702, 20.808], [5.958, 3.777, 17.293], [0.714, 9.276, 24.073], [7.715, 9.276, 24.072], [9.465, 10.426, 24.503], [0.233, 9.141, 18.517], [0.711, 6.648, 19.0], [5.98, 7.257, 20.845], [9.411, 0.17, 18.965], [9.459, 6.774, 20.852], [7.715, 0.246, 22.684], [4.318, 2.536, 16.934], [2.373, 5.335, 19.106], [9.464, 7.985, 24.441], [0.582, 8.169, 20.389], [0.595, 4.137, 18.98], [7.716, 4.029, 24.071], [5.891, 1.67, 20.95], [9.464, 5.179, 24.5], [2.58, 9.081, 17.421], [0.715, 4.028, 24.078], [2.598, 1.476, 20.746], [5.964, 2.739, 24.443], [3.608, 3.822, 18.439], [0.715, 0.245, 22.683], [0.717, 5.494, 22.684], [2.463, 2.738, 24.448], [9.467, 6.612, 22.971], [4.206, 8.024, 22.489], [9.454, 1.818, 20.745], [4.214, 5.497, 22.684], [7.654, 9.232, 18.742], [9.416, 9.361, 20.635], [5.791, 9.108, 16.65], [7.556, 1.273, 18.917], [9.864, 4.277, 14.26], [8.335, 0.706, 13.351], [7.717, 7.863, 16.001], [2.693, 1.242, 17.087], [7.927, 2.584, 16.806], [8.274, 2.564, 14.516], [4.278, 6.506, 18.848], [3.769, 3.147, 15.127], [5.993, 5.372, 18.447], [9.59, 7.109, 17.09], [5.881, 1.266, 16.606], [9.455, 6.888, 14.356], [9.356, 0.574, 16.962], [1.03, 0.392, 15.768], [1.112, 3.114, 14.927], [4.114, 7.528, 16.405], [7.696, 6.399, 18.854], [6.101, 10.299, 12.028], [0.976, 7.744, 17.222]]}, "structure_after_r2SCAN": {"cell_angstrom": [10.5, 10.5, 30.0], "elements": "O O O O Si O O Si Si Si O O Si O O O O Si Si O O O O O Si Si O Si O O O O O Si Si Si O Si Si Si Si O O O O O O Si O O O O O O O O O O Si Si Si O O Si O O Si O O O Si O O O Hf O O Hf O O O Hf O O Hf O Hf Hf O O O O Hf Hf Hf O O O Hf Hf O O O O O O O Hf Hf Hf Hf O O Hf Hf O O O O Hf O O Hf Hf O Hf O Hf O O O Hf O O O O O O Hf O O O O O O O Pm Pm Pm O Pm O O O Sn O O O O Pm O Pm O O Sn", "tags": "010010111110011101101110100110101000000001110010011010100001000001101110212112121222212221121112211222222211111112221111121121121212121222221211111111111111111111111", "positions_angstrom": [[6.782, 2.084, 7.735], [10.344, 7.82, 10.512], [2.41, 1.189, 8.532], [6.141, 0.869, 5.495], [1.079, 7.04, 11.353], [6.708, 7.78, 6.764], [5.19, 7.728, 12.06], [10.411, 2.003, 11.168], [10.136, 4.915, 9.994], [6.55, 8.601, 12.215], [2.717, 3.138, 12.717], [4.824, 8.987, 5.616], [7.979, 6.825, 7.182], [5.145, 2.371, 12.155], [4.816, 6.154, 10.005], [0.811, 5.488, 10.961], [10.348, 5.186, 8.417], [2.419, 0.478, 9.994], [8.786, 7.371, 10.123], [9.706, 1.882, 8.138], [9.349, 0.867, 10.56], [3.788, 0.446, 10.852], [8.778, 5.748, 10.423], [5.014, 4.557, 7.932], [5.237, 0.962, 11.327], [10.426, 5.354, 6.802], [1.465, 5.712, 6.35], [2.332, 2.619, 14.27], [2.09, 9.428, 9.6], [2.702, 5.34, 8.628], [10.111, 3.357, 10.336], [10.083, 3.88, 6.245], [1.873, 1.065, 14.263], [9.359, 0.531, 8.972], [7.016, 2.098, 6.122], [4.957, 0.007, 6.223], [5.346, 5.989, 5.674], [6.513, 0.741, 8.592], [1.21, 9.049, 8.256], [5.143, 7.518, 6.283], [9.977, 2.309, 6.591], [7.656, 8.175, 11.021], [9.804, 9.354, 14.081], [0.836, 7.475, 12.858], [9.336, 6.486, 6.306], [7.905, 10.429, 8.611], [1.34, 1.308, 10.86], [2.366, 6.455, 7.5], [0.948, 1.643, 6.256], [7.182, 8.608, 13.665], [6.106, 1.29, 10.022], [7.331, 5.355, 7.371], [0.917, 7.988, 15.355], [8.602, 1.874, 5.782], [3.886, 3.685, 10.295], [1.222, 7.476, 8.046], [6.362, 3.542, 5.722], [3.753, 7.246, 7.146], [2.174, 0.802, 6.936], [4.23, 6.573, 11.466], [5.979, 4.816, 6.652], [10.334, 9.829, 8.531], [5.356, 10.391, 7.821], [4.13, 4.898, 9.248], [1.809, 9.721, 6.908], [2.718, 7.145, 11.234], [4.026, 3.601, 11.939], [3.577, 0.885, 6.116], [9.946, 2.171, 12.669], [4.354, 5.178, 12.348], [10.359, 7.809, 14.106], [8.545, 7.534, 8.501], [7.693, 5.098, 22.74], [8.31, 3.453, 19.006], [2.441, 6.217, 23.036], [2.339, 8.78, 20.292], [9.137, 4.089, 16.539], [9.443, 0.965, 23.038], [2.335, 5.956, 17.218], [7.691, 7.624, 22.548], [4.43, 0.904, 18.904], [4.191, 3.633, 24.136], [4.183, 2.377, 22.553], [5.941, 7.59, 24.499], [2.441, 0.968, 23.038], [0.768, 0.675, 19.137], [5.943, 6.216, 23.031], [4.19, 8.882, 24.134], [2.444, 4.783, 24.566], [6.048, 6.057, 16.716], [5.869, 3.704, 20.151], [0.688, 7.623, 22.55], [7.84, 7.504, 20.39], [2.653, -0.197, 18.867], [4.198, 2.432, 20.366], [5.944, 4.782, 24.56], [0.689, 2.374, 22.555], [4.554, 8.808, 18.942], [6.028, 10.06, 18.167], [5.942, 0.966, 23.036], [9.442, 2.338, 24.508], [2.439, 7.59, 24.506], [5.941, 10.03, 24.563], [2.442, 10.032, 24.564], [4.191, -0.149, 22.744], [7.691, 2.374, 22.552], [2.48, 3.602, 20.742], [9.459, 4.951, 18.29], [7.5, 2.31, 20.417], [0.865, 2.26, 20.397], [4.056, 7.52, 20.446], [2.442, 6.305, 20.85], [5.937, 3.382, 17.308], [0.691, 8.879, 24.135], [7.692, 8.878, 24.133], [9.442, 10.028, 24.565], [0.089, 8.67, 18.584], [0.623, 6.21, 19.03], [5.956, 6.901, 20.918], [9.358, -0.235, 19.063], [9.449, 6.375, 20.937], [7.692, -0.151, 22.746], [4.253, 2.168, 16.949], [2.324, 4.918, 19.156], [9.441, 7.587, 24.502], [0.546, 7.748, 20.439], [0.56, 3.707, 19.006], [7.693, 3.632, 24.133], [5.868, 1.244, 20.998], [9.44, 4.781, 24.562], [2.346, 8.869, 17.331], [0.692, 3.63, 24.139], [2.571, 1.08, 20.811], [5.94, 2.341, 24.504], [3.568, 3.388, 18.508], [0.692, -0.153, 22.745], [0.694, 5.096, 22.746], [2.44, 2.341, 24.51], [9.443, 6.215, 23.033], [4.183, 7.626, 22.55], [9.415, 1.42, 20.797], [4.19, 5.1, 22.745], [7.593, 8.887, 18.923], [9.426, 8.969, 20.75], [5.993, 8.8, 16.633], [7.522, 0.905, 18.931], [9.601, 4.019, 14.331], [8.425, 0.439, 13.299], [7.635, 7.422, 15.902], [2.584, 0.955, 17.143], [7.88, 2.143, 16.876], [8.248, 2.086, 14.649], [4.302, 6.022, 18.997], [3.663, 2.842, 15.193], [6.023, 4.939, 18.484], [9.48, 6.672, 17.063], [5.823, 0.908, 16.668], [9.307, 6.585, 14.269], [9.419, 0.27, 17.075], [0.948, -0.088, 15.89], [1.128, 3.587, 14.758], [4.208, 7.377, 16.982], [7.686, 5.973, 18.974], [6.14, 10.263, 12.041], [0.869, 7.339, 17.247]]}, "notes_on_the_results": {"known_limit": "Where our DFT code holds a lanthanide's 4f shell in the core, it uses pslibrary's PAW files with an added f projector. That projector was set by agreement with VASP, so a repeat in VASP isn't wholly independent. "}, "run_times": ["melt and quench of 2 cells with the learned potential PET-MAD, 64 runs (165 atoms): 2,199 to 6,314 s each on 4 vCPUs (AMD EPYC, Intel Xeon).", "r²SCAN relaxation in our DFT code, 126 runs (165 atoms): 157 to 1,215 s each on 16 vCPUs (AMD EPYC, Intel Xeon).", "HSE06 single point in our DFT code, 4 runs (165 atoms): 413 to 1,012 s each on 16 vCPUs (AMD EPYC, Intel Xeon)."]}